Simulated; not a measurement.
{"formula": "VNi14Ge", "space_group": "P4/mmm", "property": "Bader charges", "method": {"name": "r²SCAN, with Bader's analysis of the density", "program": "our DFT code", "known_error": "In our tests on over 100 crystals, our DFT code's and VASP's mean charges of an element differed by 0.01 e in the median, and by about 0.3 e at most, in perchlorates, where our DFT code's match a calculation with all the electrons."}, "notes": ["Sites are numbered by element in the order of the structure's list, and are given only where an element's atoms differ by 0.05 e or more.", "A Bader charge is not an oxidation state: in a salt it's usually smaller, and in an alloy it also counts how the atoms share the space.", "Our own script averages the atoms' charges, and gives any maximum of the density on a bond between two like atoms of a non-metal or metalloid to those atoms.", "Electrons between the atoms, as in an electride, count as an atom's unless the density has a maximum there.", "The remaining notes are on the crystal's structure and ground state.", "r²SCAN can give a metal moments that are too large, or that the real one lacks, and can choose the wrong order."], "structure": {"cell": {"a": 4.967, "c": 6.975}, "sites": [["V", "1a", 0, 0, 0], ["Ni", "1b", 0, 0, 0.5], ["Ni", "1d", 0.5, 0.5, 0.5], ["Ni", "2e", 0, 0.5, 0.5], ["Ni", "2f", 0, 0.5, 0], ["Ni", "8r", 0.249, 0.249, 0.2521], ["Ge", "1c", 0.5, 0.5, 0]], "relaxed_in": "r²SCAN", "starting_structure": "a calculated one from the Alexandria database"}, "values": {"mean_charges_e": {"V": 1.13, "Ni": -0.1, "Ge": 0.21}, "charges_of_unlike_sites_e": {"Ni1": 0.06, "Ni2": -0.03, "Ni3": -0.01, "Ni4": -0.21, "Ni5": -0.12}, "mean_basin_volumes_Å3": {"V": 9.1, "Ni": 10.8, "Ge": 12.2}}, "ground_state": {"method": "r²SCAN", "program": "our DFT code", "energy_above_hull_meV_per_atom": 37, "magnetic_order": "ferrimagnetic"}, "run_times": {"this_property": ["Our DFT code, r²SCAN single point with Bader charges (16 atoms, 1,210 k-points, spin-polarised): 2.2 min on 16 vCPUs (AMD EPYC)."]}}